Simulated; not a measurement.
{"series": "added S (1/2 for each (1×1) cell), on bare bcc (110) faces of the class: metal", "what_changes": "the material, and with it the slab's cell and thickness", "about": "These values are gathered from the members' own records, and the series may have further members that aren't given here. A pair of members is compared in the methods that have both. The methods disagree on it if two put it in opposite orders, each by more than any stated margin, and it's otherwise too close to tell if one is within that margin. Signs are counted likewise. A percentage is null where the mean size is within the margin. Agreement between methods doesn't show that they're right.", "quantities": [{"quantity": "the mean energy of 1/2 S₂(g) → S(surface), in eV", "methods_and_checks": ["r²SCAN+rVV10, on the lowest structures that a search on learned potentials and DFT's relaxations found. A mean or a change counts from the starting surface. RPBE and rev-vdW-DF2 are single points on the r²SCAN+rVV10 structures and lattice, and of those only rev-vdW-DF2 has dispersion. The cell keeps the untreated lattice, so a modified layer can be strained. Energies have no zero-point, thermal or spin–orbit terms, and none is a barrier. Against measurements, r²SCAN+rVV10 overbound atoms on metals by a mean 12% of their bonds (28% for halogens), where RPBE erred by 5%, and its shifts of levels were off by 38%. Both missed our marks."], "members": [{"member": "bare Mo(110), at 7.2 per nm²", "note": "The added atoms lie on the surface, and break none of its back bonds.", "r²SCAN+rVV10": -3.82, "RPBE": -3.12, "rev-vdW-DF2": -3.63}, {"member": "bare Nb(110), at 6.5 per nm²", "note": "The added atoms lie on the surface, and break none of its back bonds.", "r²SCAN+rVV10": -4.12, "RPBE": -3.37, "rev-vdW-DF2": -3.86}, {"member": "bare W(110), at 7.1 per nm²", "note": "The added atoms lie on the surface, and break none of its back bonds.", "r²SCAN+rVV10": -3.9, "RPBE": -3.17, "rev-vdW-DF2": -3.67}], "agreement": {"margin": 0.03, "all methods": {"on_each_member's_sign": {"agree": 3, "disagree": 0}, "on_each_pair's_order": {"agree": 3, "disagree": 0}}, "RPBE against r²SCAN+rVV10": {"on_each_member's_sign": {"agree": 3, "disagree": 0}, "on_each_pair's_order": {"agree": 3, "disagree": 0}, "mean_difference": 0.727, "mean_absolute_difference_as_percent_of_the_mean_size": 18.4, "mean_absolute_difference_in_changes_between_members_as_percent_of_their_mean_size": 16.7}, "rev-vdW-DF2 against r²SCAN+rVV10": {"on_each_member's_sign": {"agree": 3, "disagree": 0}, "on_each_pair's_order": {"agree": 3, "disagree": 0}, "mean_difference": 0.227, "mean_absolute_difference_as_percent_of_the_mean_size": 5.7, "mean_absolute_difference_in_changes_between_members_as_percent_of_their_mean_size": 23.3}}}, {"quantity": "the change of the work function, in eV", "methods_and_checks": ["r²SCAN+rVV10, on the lowest structures that a search on learned potentials and DFT's relaxations found. A mean or a change counts from the starting surface. RPBE and rev-vdW-DF2 are single points on the r²SCAN+rVV10 structures and lattice, and of those only rev-vdW-DF2 has dispersion. The cell keeps the untreated lattice, so a modified layer can be strained. Energies have no zero-point, thermal or spin–orbit terms, and none is a barrier. Against measurements, r²SCAN+rVV10 overbound atoms on metals by a mean 12% of their bonds (28% for halogens), where RPBE erred by 5%, and its shifts of levels were off by 38%. Both missed our marks."], "members": [{"member": "bare Mo(110), at 7.2 per nm²", "r²SCAN+rVV10": 0.51, "RPBE": 0.55, "rev-vdW-DF2": 0.45}, {"member": "bare Nb(110), at 6.5 per nm²", "r²SCAN+rVV10": 0.64, "RPBE": 0.71, "rev-vdW-DF2": 0.67}, {"member": "bare W(110), at 7.1 per nm²", "r²SCAN+rVV10": 0.01, "RPBE": 0.08, "rev-vdW-DF2": 0.03}], "agreement": {"margin": 0.03, "all methods": {"on_each_member's_sign": {"agree": 2, "disagree": 0, "too_close_to_tell": 1}, "on_each_pair's_order": {"agree": 3, "disagree": 0}}, "RPBE against r²SCAN+rVV10": {"on_each_member's_sign": {"agree": 2, "disagree": 0, "too_close_to_tell": 1}, "on_each_pair's_order": {"agree": 3, "disagree": 0}, "mean_difference": 0.06, "mean_absolute_difference_as_percent_of_the_mean_size": 15.5, "mean_absolute_difference_in_changes_between_members_as_percent_of_their_mean_size": 4.8}, "rev-vdW-DF2 against r²SCAN+rVV10": {"on_each_member's_sign": {"agree": 2, "disagree": 0, "too_close_to_tell": 1}, "on_each_pair's_order": {"agree": 3, "disagree": 0}, "mean_difference": -0.00333, "mean_absolute_difference_as_percent_of_the_mean_size": 9.5, "mean_absolute_difference_in_changes_between_members_as_percent_of_their_mean_size": 14.3}}}]}